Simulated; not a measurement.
{"formula": "NiPt", "space_group": "Pmmm", "property": "relaxed structure and formation energy", "method": {"name": "r²SCAN", "program": "dft", "known_error": "On magnetic metals in our tests, it missed measured formation enthalpies by 0.08 eV per atom and volumes by 2% on average. Its competing phases and elements may have used any of our builds. Put on one zero, their energies agreed within 0.13 meV per atom in nine of ten, but about one magnetic run in fifty ended in another state."}, "notes": ["A learned potential took the relaxation's first steps, and DFT finished it. No distortion of lower symmetry was looked for, except any that an order of spins or orbitals brings, so the crystal may be unstable against one.", "The values with spin–orbit coupling rest on a further run, with no atom moved and the spins started along c. All the others leave it out.", "The hull is built from a list of measured and predicted phases of these elements, in the same method. Most of those were relaxed by a learned potential and then loosely by DFT, which in a few left the potential's cell as it was.", "In our tests the cohesive energies of 22 transition metals missed by 0.4 eV per atom on average, and a compound carries its elements' errors in proportion.", "The states at the Fermi level are averaged over about 0.1 eV.", "A label such as Ni1 counts that element's sites, in the structure's order.", "The formation energy is relative to ferromagnetic fcc Ni and fcc Pt.", "r²SCAN can give a metal moments that are too large, or that the real one lacks, and can choose the wrong order."], "values": {"formation_energy_eV_per_atom": -0.069, "energy_above_hull_meV_per_atom": 63, "cohesive_energy_eV_per_atom": 5.24, "band_gap_eV": 0.0, "states_at_fermi_level_per_eV_per_atom": 1.09, "unenhanced_sommerfeld_coefficient_mJ_per_K2_per_mol_of_atoms": 2.58, "density_g_per_cm3": 15.94, "volume_Å3_per_atom": 13.22, "magnetic_order": "ferromagnetic", "kind_of_order_is_decided_in_this_method": true, "net_moment_μB_per_formula_unit": 1.23, "formation_energy_with_spin_orbit_eV_per_atom": -0.063, "band_gap_with_spin_orbit_eV": 0.0, "states_at_fermi_level_with_spin_orbit_per_eV_per_atom": 1.13, "dimensions_of_bonding": 3, "is_polar": false, "nearest_neighbours_Å": {"Ni–Ni": 2.51, "Pt–Pt": 2.57, "Ni–Pt": 2.64}, "neighbours": {"Ni1": "8 Pt at 2.64 Å and 4 Ni (2 at 2.68 and 2 at 2.75 Å) [cuboctahedron]", "Ni2": "10 Pt (8 at 2.66 and 2 at 2.73 Å) and 2 Ni at 2.68 Å [cuboctahedron]", "Ni3": "6 Ni (1 at 2.52, 4 at 2.56 and 1 at 2.83 Å) and 6 Pt at 2.66 Å [cuboctahedron]", "Ni4": "6 Ni (1 at 2.51, 4 at 2.56 and 1 at 2.75 Å) and 6 Pt (4 at 2.66 and 2 at 2.68 Å) [cuboctahedron]", "Pt1": "5 Pt (1 at 2.57 and 4 at 2.68 Å) and 7 Ni (4 at 2.66, 2 at 2.68 and 1 at 2.73 Å) [cuboctahedron]", "Pt2": "5 Pt at 2.62 to 2.74 Å and 7 Ni (2 at 2.64 and 5 at 2.66 Å) [cuboctahedron]"}, "lowest_mixture_of_other_formulas": [{"formula": "Ni4Pt3", "space_group": "Immm", "share_of_atoms": 0.636, "formation_energy_eV_per_atom": -0.113, "structure_is_from": "Alexandria"}, {"formula": "Ni3Pt5", "space_group": "P4/mmm", "share_of_atoms": 0.364, "formation_energy_eV_per_atom": -0.125, "structure_is_from": "Alexandria"}], "energy_above_that_mixture_meV_per_atom": 49}, "measured": ["Measured on Pt0.5Ni0.5 (alloy, disordered fcc, Fm-3m): Sommerfeld coefficient 12.81 mJ/(K²·mol of atoms) (polycrystal, disordered, low-temperature specific heat).", "Measured on Pt0.5Ni0.5 (alloy, disordered fcc, Fm-3m): band gap 0 eV (a metal, no gap).", "Measured on NiPt (P4/mmm): formation enthalpy -19 kJ/mol (298 K, calorimetry).", "Measured on NiPt (disordered, Fm-3m): saturation moment per atom 0.25 μB (disordered, vibrating sample magnetometer)."], "structure": {"cell": {"a": 3.692, "b": 5.355, "c": 8.02}, "sites": [["Ni", "1a", 0, 0, 0], ["Ni", "1e", 0, 0.5, 0], ["Ni", "2p", 0.5, 0.2353, 0.5], ["Ni", "2q", 0, 0, 0.3435], ["Pt", "2r", 0, 0.5, 0.3399], ["Pt", "4v", 0.5, 0.2446, 0.1682]], "relaxed_in": "r²SCAN", "before_relaxation": {"source": "a calculated one from the Alexandria database", "space_group": "Pmmm", "cell": {"a": 3.718, "b": 5.418, "c": 8.064}, "sites": [["Ni", "1a", 0, 0, 0], ["Ni", "1e", 0, 0.5, 0], ["Ni", "2p", 0.5, 0.2367, 0.5], ["Ni", "2q", 0, 0, 0.3425], ["Pt", "2r", 0, 0.5, 0.3393], ["Pt", "4v", 0.5, 0.2444, 0.1682]]}}, "notes_on_the_results": {"notes": ["The crystal lies 63 meV per atom above another structure of this formula, one from the Materials Project in space group P4/mmm. That structure has a formation energy of −0.132 eV per atom and 13.1 Å³ per atom, and is listed with 2 atoms in its primitive cell. On its own mesh of k-points, that structure's gap is zero in r²SCAN. The Materials Project or the COD lists a sample in that space group."]}, "run_times": {"relaxation_and_ground_state": ["The learned potential PET-OMat, first guess at the structure, which DFT may not use (12 atoms): 9 s on 4 vCPUs (AMD EPYC).", "r²SCAN single point, 2 runs (12 atoms): 13 s (288 k-points, light settings) and 19 s (60 k-points, spin-polarised) on 4 vCPUs (AMD EPYC).", "r²SCAN single point, 53 runs (spin-polarised): from 11 s (12 atoms, 288 k-points, light settings) to 69 s (24 atoms, 270 k-points) on 16 vCPUs (AMD EPYC), summing to 23 min.", "r²SCAN relaxation, 4 runs (spin-polarised): from 18 s (12 atoms, 240 k-points, 4 steps) to 60 s (24 atoms, 120 k-points, 6 steps) on 16 vCPUs (AMD EPYC), summing to 2.3 min.", "r²SCAN single point with band energies (12 atoms, 550 k-points, bands at 244 k-points, spin-polarised): 43 s on 16 vCPUs (AMD EPYC).", "r²SCAN single point with density of states (12 atoms, 128 k-points, 1,024-point k-mesh for the density of states, spin-polarised): 22 s on 16 vCPUs (AMD EPYC).", "r²SCAN+SOC single point with density of states (12 atoms, 128 k-points, 1,024-point k-mesh for the density of states): 94 s on 16 vCPUs (AMD EPYC).", "Together these used 7.5 vCPU-hours."]}}